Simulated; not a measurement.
{"formula": "Pd8ZnIn2", "space_group": "C2/m", "property": "orbital make-up of the electronic states", "method": {"name": "r²SCAN, with Löwdin's projections of the states", "program": "our DFT code", "known_error": "In our tests on 61 crystals, our DFT code and VASP agreed within 0.05 eV on a centre and 1 point on a share nine times in ten, but another choice of orbitals often changes a share by 10 to 60% of itself, and typically moves a centre by 0.1 eV, or by 0.3 for an early metal's d and 0.7 for a metal's p."}, "notes": ["Our DFT code projects the states on free atoms' orbitals, made orthogonal by Löwdin's method, and our own script averages over energy, so counts and shares are approximate.", "A shell's centre is the mean energy of the middle 80% of its filled states, over all its element's atoms, and its marks are the means around their 10% and 90% points. Its count includes its share of the bonds, so a formally empty shell has one too.", "In our tests against measurement (in arXiv:1505.05245 and arXiv:2007.11150), r²SCAN put the d states of Zn and Cd 1.6 to 3.2 eV too high.", "Energies are from the Fermi level, and states are counted down to −12 eV, or −17 for Zn 3d, In 5s and In 5p. A shell may have gaps between its marks, so its centre is a mean and needn't be a level. Weight in a distant band can pull a mark far out, and the centre too.", "Densities of states are of both spins, and are converged to about 5%, except beside narrow peaks and in dips. Those at the Fermi level are averaged over about 0.1 eV, so beside a steep edge they take in its tail.", "The rest of the states lies in shells that aren't named, such as most elements' outer s, or in no orbital, as between the atoms. Most metals' empty p shells aren't projected on, so their neighbours' counts and shares take in part of that weight.", "These states are calculated without spin–orbit coupling, which would split In 5p."], "structure": {"cell": {"a": 14.017, "b": 4.119, "c": 6.224, "beta": 106.62}, "sites": [["Pd", "4i", 0.0926, 0, 0.4475], ["Pd", "4i", 0.1715, 0, 0.9116], ["Pd", "4i", 0.3575, 0, 0.8111], ["Pd", "4i", 0.4627, 0, 0.2684], ["Zn", "2a", 0, 0, 0], ["In", "4i", 0.281, 0, 0.3417]], "relaxed_in": "r²SCAN", "starting_structure": "a calculated one from the Alexandria database"}, "values": {"filled_shells": {"Pd 4d": {"electrons_per_atom": 9.4, "centre_eV": -2.64, "lower_mark_eV": -4.4, "upper_mark_eV": -0.9}, "Zn 3d": {"electrons_per_atom": 10.0, "centre_eV": -7.03, "lower_mark_eV": -7.1, "upper_mark_eV": -6.6}, "In 5s": {"electrons_per_atom": 1.1, "centre_eV": -6.43, "lower_mark_eV": -8.5, "upper_mark_eV": -1.9}, "In 5p": {"electrons_per_atom": 2.0, "centre_eV": -3.77, "lower_mark_eV": -6.6, "upper_mark_eV": -0.9}}, "states_at_the_fermi_level_per_eV_per_atom": 0.35, "mean_states_per_eV_per_atom_in_ranges_from_the_fermi_level": {"−1.5 to 0 eV": 1.15, "−0.3 to 0 eV": 0.43, "0 to 0.3 eV": 0.33, "0 to 1.5 eV": 0.33}, "shares_at_the_fermi_level_percent": {"Pd 4d": 61, "In 5p": 16, "In 5s": 3, "the rest": 20}, "states_at_the_fermi_level_per_eV_per_atom_of_its_element": {"Pd 4d": 0.3, "Zn 3d": 0.005, "In 5s": 0.056, "In 5p": 0.31}}, "ground_state": {"method": "r²SCAN", "program": "our DFT code", "energy_above_hull_meV_per_atom": 65, "magnetic_order": "none"}, "notes_on_the_results": {"notes": ["Within 1.5 eV of the Fermi level the density of states, per eV and atom and averaged over about 0.1 eV, is highest (2.06) at the lower end of that range. Within 1.5 eV of the Fermi level it is lowest (0.29) at the upper end of that range."]}, "run_times": {"this_property": ["Our DFT code, r²SCAN single point with density of states (11 atoms, 486 k-points, 3,179-point k-mesh for the density of states): 89 s on 16 vCPUs (Intel Xeon)."]}}